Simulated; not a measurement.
{"formula": "CsHoS2", "space_group": "R-3m", "property": "electronic permittivity and Born charges", "method": {"name": "HSE06 perturbation theory, with the ions held, on the structure from r²SCAN+rVV10", "program": "our DFT code", "known_error": "In our tests of HSE06 on 19 crystals without moments, the electronic permittivity was typically 2% from the measured one, and at worst 35% too low, but no tested crystal had 4f in the core."}, "notes": ["The indices and the reflectance, at normal incidence, hold well below the gap and above the vibrations, and the polarisability is by Clausius and Mossotti's relation. A single permittivity is a mean over directions, and the single index and the reflectance follow from the mean electronic permittivity. The principal indices are listed lowest first, and the birefringence is their spread.", "Tensors have x along a and y in the plane of a and b, and a Born tensor is that of the atom at its site's listed position, with a row for each direction of the field.", "The structure's stability wasn't tested in HSE06.", "The remaining notes are on the crystal's structure and ground state.", "Ho is calculated as trivalent, with its 4f electrons held in the core, so their moment and levels are left out. Its PAW file is pslibrary's, regenerated with an added f projector that was set by agreement with VASP.", "The gap in r²SCAN+rVV10 is usually too narrow, but the 4f levels that are left out, above all Pr's and Tb's, can really lie inside a wide gap, and make the real one narrower still."], "caution": "Some of these results are doubtful; see the notes after them.", "values": {"electronic_permittivity": 4.53, "refractive_index": 2.13, "principal_refractive_indices": [2.056, 2.164, 2.164], "birefringence": 0.108, "reflectance_below_the_gap": 0.13, "electronic_polarisability_Å3_per_formula_unit": 14.6, "electronic_permittivity_tensor": [[4.68, 0, 0], [0, 4.68, 0], [0, 0, 4.23]], "born_charges_e": [{"site": "Cs", "mean": 1.45, "tensor": [[1.1, 0, 0], [0, 1.1, 0], [0, 0, 2.15]]}, {"site": "Ho", "mean": 3.48, "tensor": [[4.18, 0, 0], [0, 4.18, 0], [0, 0, 2.08]]}, {"site": "S", "mean": -2.47, "tensor": [[-2.64, 0, 0], [0, -2.64, 0], [0, 0, -2.12]]}]}, "structure": {"cell": {"a": 4.032, "c": 24.042}, "sites": [["Cs", "3a", 0, 0, 0], ["Ho", "3b", 0, 0, 0.5], ["S", "6c", 0, 0, 0.2274]], "relaxed_in": "r²SCAN+rVV10", "starting_structure": "a calculated one from the Materials Project"}, "ground_state": {"method": "r²SCAN+rVV10", "program": "our DFT code", "energy_above_hull_meV_per_atom": 0, "magnetic_order_without_4f_moments": "none"}, "notes_on_the_results": {"notes": ["The field's k-mesh was a little too coarse. So HSE06's response is corrected by two thirds of the change that r²SCAN shows from that mesh to a converged one, since HSE06's electronic permittivity changed by about that share in our tests. Uncorrected, the mean electronic permittivity is 4.50."]}, "run_times": {"this_property": ["Our DFT code, HSE06 single point (4 atoms, 25 k-points): 9 s on 16 vCPUs (Intel Xeon).", "Our DFT code, HSE06 DFPT permittivity and Born charges with their ground state, 2 runs (4 atoms): 80 s (25 k-points) and 3.1 min (100 k-points) on 16 vCPUs (AMD EPYC).", "Our DFT code, r²SCAN DFPT permittivity and Born charges with their ground state, 2 runs (4 atoms, 100 k-points): 47 s and 1.8 min (240-point k-mesh for the field's response in a reduced basis, 1,400-point k-mesh for the sum of the electric susceptibility) on 4 vCPUs (AMD EPYC).", "Together these used 84 vCPU-minutes."]}}